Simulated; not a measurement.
{"formula": "Cs3BiBr6", "space_group": "P4_2/m", "property": "refractive index and optical absorption", "method": {"name": "r²SCAN with spin–orbit coupling, by independent particles, with the shift that would give HSE06's gap without the coupling, and without excitons, local fields or phonons", "program": "dft", "known_error": "In our tests it missed 15 measured gaps of compounds of Tl, Pb or Bi by 0.4 eV on average, mostly too low, and eight refractive indices were 4% too high."}, "notes": ["Each transition is smeared by 0.1 eV, which limits how well an onset is placed.", "The remaining notes are on the crystal's structure and ground state.", "Without spin–orbit coupling, the gap in r²SCAN+rVV10 of a compound of Pb, Bi or Po can be far wider than the real one, as it is in PbTe and Bi₂Te₃.", "With spin–orbit coupling a gap in r²SCAN+rVV10 is usually too narrow, so it needn't be nearer the real one than the gap without."], "structure": {"cell": {"a": 9.798, "c": 8}, "sites": [["Cs", "2a", 0, 0, 0], ["Cs", "4j", 0.4078, 0.2344, 0], ["Bi", "2c", 0, 0.5, 0], ["Br", "4j", 0.2804, 0.5782, 0], ["Br", "8k", 0.068, 0.3024, 0.2514]], "relaxed_in": "r²SCAN+rVV10", "starting_structure": "a calculated one from the Open Quantum Materials Database"}, "values": {"refractive_index_at_long_wavelengths": 1.96, "electronic_permittivity": 3.82, "refractive_index_at_589_nm": 2.06, "refractive_index_at_589_nm_by_polarisation": {"across c": 2.06, "along c": 2.05}, "birefringence_at_long_wavelengths": 0.012, "birefringence_at_589_nm": 0.012, "abbe_number": 11, "onset_of_direct_absorption_at_1_per_μm_eV": 3.32, "onset_above_band_gap_eV": 0.08, "onset_of_direct_absorption_at_10_per_μm_eV": 3.35, "direct_absorption_at_589_nm_per_μm": 0, "efficiency_of_an_ideal_solar_cell_0.5_μm_thick_by_direct_absorption_percent": 2.1}, "ground_state": {"method": "r²SCAN+rVV10", "program": "dft", "energy_above_hull_meV_per_atom": 0, "magnetic_order": "none"}, "notes_on_the_results": {"notes": ["Every transition is moved up by 0.45 eV, which without the coupling would make the least direct gap 4.35 eV, as in HSE06. The coupling narrows r²SCAN's least direct gap by 1.03 eV, to 2.87 eV, which the shift makes 3.32 eV. It narrows r²SCAN's band gap by 1.00 eV, and the same change turns the 4.23 eV in HSE06 into 3.23 eV.", "Up to 10 eV, the mean ε₂, smoothed by 0.1 eV, has 5 peaks, of which the lowest in energy and the most prominent are 4.0 at 3.5 eV, 3.3 at 4.6 eV, 3.8 at 6.2 eV and 3.8 at 8.4 eV.", "Without the coupling, by the same functional and shift, absorption would reach 1 per μm at 4.35 eV, which is 0.12 eV above its band gap of 4.23 eV; the index at 589 nm would be 1.99; the Abbe number would be 17.9; a film's efficiency would be 0.0%."]}, "run_times": {"this_property": ["r²SCAN single point, 2 runs (20 atoms): 21 s (3×3×3 k-mesh) and 43 s (54 k-points) on 4 vCPUs (Intel Xeon).", "r²SCAN single point with band energies, 3 runs (20 atoms, 3×3×3 k-mesh): from 7 s (bands at 10 k-points) to 23 s (bands at 35 k-points) on 16 vCPUs (Intel Xeon), summing to 51 s.", "HSE06 single point with band energies (20 atoms, 8 k-points, bands at 3 k-points): 19 s on 32 vCPUs (Intel Xeon).", "r²SCAN+SOC single point with band energies (20 atoms, 3×3×3 k-mesh, with a search for the band edges over many further k-points): 16 s on 16 vCPUs (Intel Xeon).", "r²SCAN+SOC single point with independent-particle optics (20 atoms, 3×3×3 k-mesh, 9×9×9 k-mesh for the optics, 426 bands): 16 min on 16 vCPUs (Intel Xeon).", "r²SCAN single point with independent-particle optics (20 atoms, 3×3×3 k-mesh, 9×9×9 k-mesh for the optics, 213 bands): 2.1 min on 16 vCPUs (Intel Xeon).", "r²SCAN single point with independent-particle optics (20 atoms, 24 k-points, 12-point k-mesh for the optics, 213 bands, k·p interpolation between the k-points): 3.5 min on 4 vCPUs (Intel Xeon).", "Together these used 5.5 vCPU-hours."]}}